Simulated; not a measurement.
{"formula": "La2AgZn3", "space_group": "Fmmm", "property": "optical response and colour of a metal", "method": {"name": "r²SCAN", "program": "dft", "known_error": "In our tests on 21 metals, its reflectance near 633 nm missed the measured one by 4 percentage points in the median, but by 19 to 28 in copper, TiN and AuAl₂, and in an earlier test by 38 in VN."}, "notes": ["The spectrum is that of independent particles, without local fields or spin–orbit coupling. The free electrons' damping isn't calculated, but taken as 0.1 eV. The transitions between bands are smeared by 0.1 eV, and their lifetimes, which would smooth peaks and dips, are left out.", "A reflectance is a flat surface's at normal incidence, and the colour is that of its mirror reflection in daylight. They and ε are means over polarisations. The film is free-standing and has that mean ε, and the sunlight is AM1.5G. The sphere is far smaller than the wavelength, and a value for a range is a mean over photon energy.", "r²SCAN misplaces the f levels of La, so the transitions from or to them are unreliable.", "The lowest plasmon is taken as the first energy at which ε₁ rises through zero with an ε₂ under 2, or under 5 if that zero is sharp. The strongest peak of energy loss can lie far higher. Over 8 eV ε₁ often grazes zero, so the plasmon can be many eV wide, and another zero could have counted. Its energy hasn't been tested against measurement."], "structure": {"cell": {"a": 7.372, "b": 9.314, "c": 16.172}, "sites": [["La", "8f", 0.25, 0.25, 0.25], ["La", "8g", 0.2416, 0, 0], ["Ag", "8i", 0, 0, 0.1681], ["Zn", "8i", 0, 0, 0.337], ["Zn", "16m", 0, 0.2443, 0.4182]], "relaxed_in": "r²SCAN", "starting_structure": "a calculated one from the Alexandria database"}, "values": {"unscreened_plasma_energy_of_free_electrons_eV": 3.62, "least_unscreened_plasma_energy_over_polarisations_eV": 3.5, "polarisation_of_plasmon_and_onset": "none, as they are those of the mean ε", "lowest_plasmon_eV": 11.93, "interband_onset_eV": null, "reflectance_percent": {"450 nm": 54, "550 nm": 66, "633 nm": 67, "650 nm": 68}, "permittivity_at_633_nm": {"ε1": -11, "ε2": 15}, "interband_ε2": {"0.5 eV": 87, "0.75 eV": 46, "1 eV": 39, "1.25 eV": 33, "1.5 eV": 26, "2 eV": 14, "3 eV": 6.0, "5 eV": 5.9}, "plasmonic_quality_−ε1/ε2_at_633_nm": 0.76, "colour_CIELAB": {"L*": 85, "a*": -3, "b*": 10, "C*": 10}, "sunlight_absorbed_by_an_opaque_piece_percent": 33, "daylight_through_a_10_nm_film_percent": 33, "width_of_hyperbolic_range_eV": 0.0, "absorption_of_a_small_sphere_in_water_um2_per_um3": {"400 to 700 nm": 29, "700 to 1350 nm": 4.5}, "mean_interband_ε2_from_800_to_2500_nm": 42}, "ground_state": {"method": "r²SCAN", "program": "dft", "energy_above_hull_meV_per_atom": 20, "magnetic_order": "none"}, "notes_on_the_results": {"notes": ["The free electrons' plasma energy is 3.62 eV (3.7 along a, 3.7 along b and 3.5 along c). The mean ε₁ first rises through zero at 3.71 eV, but with an ε₂ of 5.1 that is too damped to count as a plasmon. The lowest zero that is sharp, or has little loss, is the plasmon at 11.93 eV.", "Up to 8 eV, the mean ε₂ of the transitions between bands has a local peak of 8.6 at 4.4 eV. It is already over 1 at 0.3 eV, the lowest energy that is looked at, so no onset is given. A clear window, in which it stays under 1 just above the plasmon, is looked for only where the plasmon lies under 5 eV.", "At 633 nm, depending on the polarisation, it reflects 73% along a, 65% along b and 64% along c, a contrast of 8 points by the unrounded values.", "Between 0.5 and 5 eV, a small sphere of it in water absorbs with its most prominent peak at 3.02 eV, where its cross-section for each volume is 53 μm² per μm³ and ε is −2.5 + 5.2i for the polarisation that absorbs most. By 5 eV that cross-section has risen further, to 82. The sphere's plasmon needs ε₁ near −3.5 and a small ε₂.", "From 3.49 eV to 4.55 eV, ε₁ is negative for one polarisation and positive for another. But to count as hyperbolic it has to be larger in size than ε₂ in both, and no such range is 0.05 eV wide. Within that stretch it comes nearest at 3.85 eV, where ε is −2.0 + 5.2i along a, 2.0 + 5.3i along b and 2.0 + 5.7i along c."]}, "run_times": {"this_property": ["r²SCAN single point with independent-particle optics (12 atoms, 240 k-points, 120-point k-mesh for the optics, 205 bands, k·p interpolation between the k-points): 2.9 min on 4 vCPUs (AMD EPYC)."]}}